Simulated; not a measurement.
{"formula": "TiRh", "space_group": "P4/mmm", "property": "relaxed structure and ground state", "method": {"name": "vdW-DF3-opt2", "program": "VASP 6.6.1", "in_general": "The crystal is relaxed with density functional theory in VASP, a plane-wave PAW code, using vdW-DF3-opt2, a nonlocal van der Waals functional, with spin. DFT starts from a learned potential's guess (PET-MAD or PET-OMat) where that lies near the starting structure, and from the starting structure too where the guess goes far. A few collinear magnetic orders are tried wherever a moment survives, and the relaxation keeps the starting symmetry unless such an order lowers it. All this is at 0 K, for perfectly ordered crystals, without zero-point energy, spin–orbit coupling or a Hubbard U. VASP gives the energies, forces and stresses, and our own optimiser moves the atoms and the cell, with the stress corrected for the finite cutoff."}, "values": {"volume_Å3_per_atom": 14.64, "density_g_per_cm3": 8.55, "formation_energy_eV_per_atom": -0.746, "band_gap_eV": 0.0, "magnetic_order": "none"}, "structure": {"cell": {"a": 2.938, "c": 3.392}, "sites": [["Ti", "1a", 0, 0, 0], ["Rh", "1d", 0.5, 0.5, 0.5]], "relaxed_in": "vdW-DF3-opt2", "starting_structure": "a calculated one from the Materials Project", "before_relaxation": {"space_group": "P4/mmm", "cell": {"a": 2.941, "c": 3.411}, "sites": [["Ti", "1a", 0, 0, 0], ["Rh", "1d", 0.5, 0.5, 0.5]]}}, "notes_on_the_results": {"notes": ["Relaxed TiRh: space group P4/mmm, 2 atoms in the primitive cell, 14.64 Å³ per atom, 8.55 g/cm³", "Neighbours: Ti has 8 Rh at 2.68 Å and 6 Ti (4 at 2.94 and 2 at 3.39 Å). Rh has 8 Ti at 2.68 Å and 4 Rh at 2.94 Å [cuboctahedron].", "Formation energy: −0.746 eV per atom, from ω-Ti (space group P6/mmm; vdW-DF3-opt2 puts this form 12 meV per atom lower than hcp Ti) and fcc Rh (space group Fm-3m).", "Magnetism: no moments. No lower state came from starting with parallel or opposed spins.", "Band gap (vdW-DF3-opt2): none, so it is a metal. The density of states at the Fermi level, averaged over about 0.1 eV, is 1.32 per eV per atom."]}, "run_times": {"this_calculation": ["VASP, vdW-DF3-opt2 single point, 10 runs (light settings): from 12 s (2 atoms, 1,372 k-points) to 74 s (4 atoms, 686 k-points, spin-polarised) on 16 vCPUs, summing to 6.4 min.", "The learned potential PET-OMat, finite-difference Hessian to precondition DFT's relaxation, 2 runs (2 atoms): 8 to 9 s each on 4 vCPUs (AMD EPYC).", "VASP, vdW-DF3-opt2 relaxation, 2 runs (2 atoms): 58 s (1,536 k-points, 3 steps) and 2.6 min (3,564 k-points, 4 steps) on 16 vCPUs.", "VASP, vdW-DF3-opt2 single point with band energies (2 atoms, 1,452 k-points, bands at 333 k-points): 37 s on 16 vCPUs (AMD EPYC).", "Together these used 2.9 vCPU-hours."]}}